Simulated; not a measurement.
{"step": "SiH3Cl* → SiH3* + Cl*", "covered_by": "CH3*, 6 in the cell, or 4.8 a nm²", "face": "tetragonal WSi₂(112)", "about": "Part of a network of reactions for the thermal atomic layer deposition of WSi2 on itself. The slab was cut from the crystal at rev-vdW-DF2's lattice (a = 3.226, c = 7.858 Å), and is 8.4 Å thick, with its lowest 57% of atoms held and Si outermost. In rev-vdW-DF2 it had the lowest surface energy of 19 endings of 9 low-index faces that aren't polar, each in its smallest cell, at chemical potentials midway between those of the film's equilibria with its two neighbouring solids. In rev-vdW-DF2's tests of this slab with Cl, CO and an adatom, a finer k-mesh than the energies' moved an energy of adsorption by up to 0.005 eV (0.3%), a wider cell (where the site was the same) by 0.04 eV (2.4%), and more held layers by 0.09 eV (5.5%), where the percentages are of those energies' mean size. Its outer atoms shift off their symmetric places, in patterns that lie within 0.02 eV a cell of one another. The film is taken to be this form of the crystal, though it may grow in another, or be amorphous.", "method": "Plane-wave PAW DFT in our DFT code. rev-vdW-DF2 made the structures and vibrations, from starts that learned potentials proposed, and r²SCAN+rVV10, optB88-vdW and RPBE are single points on those structures. optB88-vdW is close kin to rev-vdW-DF2, so their agreement shows little. RPBE has no dispersion, so it binds large fragments too weakly, to the slab and to each other. A star marks what is adsorbed. Energies are electronic, with no zero-point energy unless they say so. PET-MAD ran with D3 dispersion. The slab is W24Si60, with its lowest 48 atoms held, in a cell of 1.24 nm² by 27.5 Å, with a dipole correction. Its k-mesh is 2×2 shifted for structures and 3×3 for energies, which are extrapolated from a Gaussian smearing of 0.2 eV. Each energy had a search for lower electronic states. rev-vdW-DF2's also tested for a magnet, and the other methods have spin only where it found one. In a bond or a structure the slab's atoms are marked (s) and the layer's (l), and z is from the slab's highest atom under the layer alone. Atoms count as bonded within 1.22 times the sum of their covalent radii plus 0.1 Å, and hollows of different stacking aren't told apart. Wavenumbers are with the slab held still, so by the reduced mass the stretch of a bond to one of its atoms is too low, by up to about half where that atom is much the lighter. The layer is held still too, so the stretch of a heavy atom's bond to one of its light atoms can be several times too low. The layer's copies are spectators, and whatever the equation names is added to them. Every structure has that same count, which stay whole on the slab but are arranged anew, and its energy is taken against the layer alone, as its own search arranged it, which needn't be the lowest way. What is added can squeeze the spectators into the rest of a small cell, which can cost more than on a wide face at this coverage. Only a metal atom that is added, bare or in a complex, may bond to spectators, and not if one of its ligands is their like. Any other bond to one counts as another species, and so as another step. Whether such a layer would form, or last at a process's temperature, isn't tested here. Each reactant and product is at its lowest found, in a cell of its own with the whole layer. But SiH3Cl* was sought by landing the free molecule, so a lower form may lie behind a barrier. A path may pass through such a form, and the values still count from the given one.", "the_layer_alone_in_rev-vdW-DF2": {"copies_by_their_bonds": {"C to 1 Si": 6}}, "search": "The learned potential PET-MAD began 18 scans and 40 guesses with the bonds half made, tried tops in 64 further arrangements of the spectators, and refined the lowest. DFT tried 2 of its lowest paths, and a lower one may exist. Moves between sites, of the spectators too, are taken to be faster than the step.", "known_errors": ["Against 15 barriers of small molecules on Ru, Rh, Ir and NiAl, derived from measurements (three are those of functionals that match molecular beams, one of them RPBE), the mean absolute error was 0.41 eV (46% of the mean size) in rev-vdW-DF2, 0.50 (55%) in r²SCAN+rVV10, 0.35 (39%) in optB88-vdW and 0.16 (18%) in RPBE. On average rev-vdW-DF2 put the 7 from the gas 0.56 eV (77%) too low, the 5 splittings on the surface 0.29 eV (31%) too low and the 3 recombinations 0.28 eV (22%) too high. In rev-vdW-DF2, 29 differences between them of over 0.2 eV (0.87 on average) were 58% off, and 86% had the right sign. So rev-vdW-DF2 missed our pass mark (0.2 eV and 25%, with differences under 50% off and 85% right in sign). RPBE met it. Trends between faces are barely tested. No measured case had a halogen, a precursor or a large ligand, or was on Mo or a silicide.", "That check is of clean faces. Among spectators only two values were checked, water's binding among O on Ru and CO's barrier to burning among O on Rh (with 0.44 of a layer, against the measured 0.5), and the mean absolute error was 0.18 eV (20% of the mean size) in rev-vdW-DF2, 0.33 (37%) in r²SCAN+rVV10, 0.18 (21%) in optB88-vdW and 0.27 (30%) in RPBE. These are too few for a pass.", "A lower arrangement may exist. A fragment that is no step's reactant has seldom had such a start.", "Of 161 random states and tops on covered faces, a search twice as long from another seed found one lower by over 0.1 eV for 29 (18%), by 1.12 eV at most, and only a higher one for 25. It found one for 1 of the 2 that had none.", "In 14 random cases with no spin in the narrower cells, VASP's r²SCAN+rVV10 gave the saddles' heights over their two ends within 0.008 eV of this program's on average (1.0% of their mean size), and 0.04 eV at worst."], "outcome": "The top is a saddle that was converged on DFT's forces, with a negative curvature along its mode. DFT relaxations from its two sides gave the structures before and after it. Those could stop at 0.05 eV/Å, so either may be a shelf and no true minimum. It's the highest point of a path of several stages, not all of which DFT followed.", "top_above_the_reactants_eV": {"covered": {"rev-vdW-DF2": 1.56, "r²SCAN+rVV10": 1.75, "optB88-vdW": 1.53, "RPBE": 2.34, "range": "0.81 eV, 45% of their mean size (0.22 eV without RPBE)"}, "clean": {"rev-vdW-DF2": 0.27, "r²SCAN+rVV10": 0.32, "optB88-vdW": 0.34, "RPBE": 0.45}}, "top_above_the_free_molecule_eV": {"covered": {"rev-vdW-DF2": 1.33, "r²SCAN+rVV10": 1.5, "optB88-vdW": 1.22, "RPBE": 2.53, "range": "1.31 eV, 80% of their mean size (0.28 eV without RPBE)", "signs": "agree"}, "clean": {"rev-vdW-DF2": -0.07, "r²SCAN+rVV10": -0.03, "optB88-vdW": -0.06, "RPBE": 0.6}}, "top_above_the_products_eV": {"covered": {"rev-vdW-DF2": 1.26, "r²SCAN+rVV10": 1.42, "optB88-vdW": 1.18, "RPBE": 1.18, "range": "0.24 eV, 19% of their mean size (0.24 eV without RPBE)"}, "clean": {"rev-vdW-DF2": 1.54, "r²SCAN+rVV10": 1.74, "optB88-vdW": 1.6, "RPBE": 1.76}}, "reaction_energy_eV": {"covered": {"rev-vdW-DF2": 0.3, "r²SCAN+rVV10": 0.33, "optB88-vdW": 0.35, "RPBE": 1.16, "range": "0.86 eV, 161% of their mean size (0.05 eV without RPBE)", "signs": "agree"}, "clean": {"rev-vdW-DF2": -1.28, "r²SCAN+rVV10": -1.43, "optB88-vdW": -1.26, "RPBE": -1.3}}, "rise_of_the_top_from_the_clean_face_eV": {"rev-vdW-DF2": 1.4, "r²SCAN+rVV10": 1.53, "optB88-vdW": 1.28, "RPBE": 1.94, "range": "0.66 eV, 43% of their mean size (0.25 eV without RPBE)", "signs": "agree"}, "rates": {"about": "By transition-state theory, at kT/h over the highest in free energy of the top and the two sides, with no tunnelling, diffusion or count of equivalent paths. Where two fragments meet, a constant is per site, and is to be multiplied by both coverages. The adsorbate's atoms vibrate harmonically on a rigid slab, with imaginary modes and those under 50 cm⁻¹ raised to that, which understates the entropy of what is loosely bound. They leave out the layer's own vibrations and the entropy of its arrangements.", "°C": [200, 300, 400], "forward": {"rev-vdW-DF2_zero_point_change_to_the_top_eV": -0.04, "rev-vdW-DF2_prefactor_over_the_top_at_300_°C_per_s": "2.8e+11", "log10_rate_constant_per_s": {"rev-vdW-DF2": [-4.7, -1.9, 0.1], "r²SCAN+rVV10": [-6.8, -3.6, -1.4], "optB88-vdW": [-4.5, -1.7, 0.3], "RPBE": [-13.1, -8.8, -5.8], "range": [8.6, 7.1, 6.1], "range_without_RPBE": [2.3, 1.9, 1.7]}}, "backward": {"rev-vdW-DF2_zero_point_change_to_the_top_eV": -0.03, "rev-vdW-DF2_prefactor_over_the_top_at_300_°C_per_s": "1.7e+13", "log10_rate_constant_per_s": {"rev-vdW-DF2": [0.2, 2.5, 4.1], "r²SCAN+rVV10": [-1.6, 1.0, 2.9], "optB88-vdW": [1.0, 3.1, 4.7], "RPBE": [1.0, 3.1, 4.7], "range": [2.6, 2.1, 1.8], "range_without_RPBE": [2.6, 2.1, 1.8]}}, "from_the_gas": {"about": "Of an ideal gas that is trapped at every collision, and then either leaves or takes this step, on 15 sites a nm². It assumes a free way to where the path begins, which may be a ready hole in the layer, so the real chance may be orders of magnitude lower.", "collisions_per_site_and_s_at_10_Pa": [9900.0, 9000.0, 8300.0], "log10_chance_per_collision_if_the_way_in_is_free": {"rev-vdW-DF2": [-18.2, -15.6, -13.7], "r²SCAN+rVV10": [-20.0, -17.1, -15.0], "optB88-vdW": [-17.1, -14.7, -12.9], "RPBE": [-31.0, -26.2, -22.7], "range": [13.9, 11.5, 9.8], "range_without_RPBE": [2.9, 2.4, 2.1]}}}, "in_rev-vdW-DF2": {"apart": {"SiH3Cl*": "it lies clear of the slab", "Cl*": "Cl to 1 Si", "SiH3*": "Si to 1 Si and 1 W"}, "along_the_path": {"before": {"eV_against_the_top_on_the_structures_mesh": -0.77, "parting_Si1–Cl5_Å": 2.08, "bonded": "it lies clear of the slab"}, "top": {"eV_against_the_top_on_the_structures_mesh": 0.0, "parting_Si1–Cl5_Å": 2.34, "bonded": "Si to 1 Si"}, "after": {"eV_against_the_top_on_the_structures_mesh": -0.25, "parting_Si1–Cl5_Å": 2.95, "bonded": "Si to 1 Si; Cl to 1 Si"}}, "at_the_top": {"bonds_to_the_slab_Å": {"Si1–Si(s)": [2.56]}, "own_bonds_Å": {"Si1–H2": 1.49, "Si1–H3": 1.55, "Si1–H4": 1.48, "Si1–Cl5": 2.34}, "bader_charge_e": -0.34, "bader_charges_e": {"Si1": 2.23, "H2": -0.64, "H3": -0.62, "H4": -0.65, "Cl5": -0.66}, "work_function_eV": {"the_layer_alone": 4.12, "with_it": 4.57}, "wavenumbers_cm-1": "47i 66 91 120 145 281 310 572 624 838 921 937 1769 2129 2211", "to_the_nearest_spectators_Å": ["H4–H(l) 2.09", "Cl5–H(l) 2.62", "H3–H(l) 2.84"], "structure_Å": "Si1 0.00 0.00 2.05; H2 0.02 -1.06 3.10; H3 1.29 -0.27 1.24; H4 0.28 1.34 2.63; Cl5 -2.30 0.33 2.32; Si(s) -1.29 -0.24 -0.15; H(l) 0.61 3.38 2.39; H(l) -2.12 -2.29 2.34; H(l) 3.91 -0.48 2.30"}}, "notes": ["The two faces' tops are bound in unlike ways, so their difference includes a change of path.", "In RPBE the reactant lies above the free molecule at this structure, so barriers and rates from that state mean little there."], "doubts": ["Some of these results are doubtful; see the notes after them."], "notes_on_the_results": {"doubts": ["In rev-vdW-DF2 2 of 3 starts of SiH3* on the clean face didn't stay as they were. The lowest of those became SiH2* + H*, 0.44 eV below the given state, which may be short-lived.", "The top, with the layer, moves an atom of the slab by about 0.84 Å, so it doesn't simply lie on the face as that was cut."]}, "run_times": ["a search for a fragment's layers with the learned potential PET-MAD (156 atoms): 7,983 s on 16 vCPUs (AMD EPYC).", "anneals by molecular dynamics, and relaxations with a learned potential, and not DFT (108 atoms): 103 s on one shared H100.", "relaxations with a learned potential, and not DFT (108 atoms): 1 s on one shared H100.", "rev-vdW-DF2 relaxation of a slab in our DFT code, 2 runs (108 atoms): 119 to 214 s each on 16 vCPUs (AMD EPYC).", "rev-vdW-DF2 single point on a slab in our DFT code, with a search for lower electronic states, 4 runs (108 to 113 atoms): 53 to 310 s each on 16 vCPUs (AMD EPYC, Intel Xeon).", "a search for a fragment's poses with the learned potential PET-MAD (89 atoms): 133 s on 16 vCPUs (AMD EPYC).", "a search for a step's saddles with the learned potential PET-MAD, 2 runs (89 to 113 atoms): 1,237 to 2,075 s each on 16 vCPUs (AMD EPYC).", "a search for a fragment's poses among spectators with the learned potential PET-MAD (113 atoms): 341 s on 16 vCPUs (AMD EPYC).", "rev-vdW-DF2 search for a saddle and its ends in our DFT code, with the learned potential PET-MAD choosing the steps (113 atoms): 3,712 s on 16 vCPUs (AMD EPYC).", "r²SCAN+rVV10 single point on a slab in our DFT code, with a search for lower electronic states, 2 runs (108 to 113 atoms): 131 to 257 s each on 16 vCPUs (AMD EPYC, Intel Xeon).", "optB88-vdW single point on a slab in our DFT code, with a search for lower electronic states, 2 runs (108 to 113 atoms): 39 to 131 s each on 16 vCPUs (AMD EPYC, Intel Xeon).", "RPBE single point on a slab in our DFT code, with a search for lower electronic states, 2 runs (108 to 113 atoms): 35 to 44 s each on 16 vCPUs (AMD EPYC, Intel Xeon).", "rev-vdW-DF2 force constants of an adsorbate by finite differences in our DFT code (113 atoms): 412 s on 16 vCPUs (AMD EPYC)."]}